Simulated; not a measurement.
{"formula": "CaMg6Zn2", "space_group": "P4/mmm", "property": "plasma frequency and Fermi velocity", "method": {"name": "r²SCAN", "program": "The DFT code and BoltzTraP2 26.3.1", "known_error": "In our tests on 28 metals, its plasma frequencies missed the measured ones by 13% in the median and were mostly too high, most of all in the magnets Fe and FeSn, at 1.7 and 2.6 times the measured."}, "notes": ["BoltzTraP2 interpolated the bands from 1650 irreducible k-points. The sums over the Fermi surface are at 300 K, without spin–orbit coupling. The plasma frequency is Drude's, unscreened. All electrons are taken to have one mean free path λ, which isn't calculated. Correlations that make electrons heavier are left out."], "values": {"plasma_frequency_eV": 6.76, "rms_fermi_velocity_1e5_m_per_s": 9.42, "resistivity_times_mean_free_path_1e-16_ohm_m2": 10.5, "lowest_plasma_frequency_eV": 6.61, "highest_plasma_frequency_eV": 6.83, "resistivity_times_mean_free_path_along_best_axis_1e-16_ohm_m2": 10.2, "resistivity_times_mean_free_path_along_worst_axis_1e-16_ohm_m2": 11.0}, "structure": {"cell": {"a": 4.404, "c": 10.43}, "sites": [["Ca", "1a", 0, 0, 0], ["Mg", "1b", 0, 0, 0.5], ["Mg", "1d", 0.5, 0.5, 0.5], ["Mg", "4i", 0, 0.5, 0.2794], ["Zn", "2h", 0.5, 0.5, 0.1173]], "relaxed_in": "r²SCAN", "starting_structure": "a calculated one from the Alexandria database"}, "ground_state": {"method": "r²SCAN", "program": "dft", "energy_above_hull_meV_per_atom": 14, "magnetic_order": "none"}, "notes_on_the_results": {"notes": ["The plasma frequency is 6.83 eV in the ab plane and 6.61 along c, with a root mean square of 6.76. On their own k-mesh, these sums have 0.44 states per eV and atom at the Fermi level.", "The resistivity times λ is 10.2 × 10⁻¹⁶ Ω m² in the ab plane and 11.0 along c, with a harmonic mean of 10.5."]}, "run_times": {"this_property": ["r²SCAN single point with band energies (9 atoms, 256 k-points, bands at 50 k-points): 23 s on 4 vCPUs (AMD EPYC).", "r²SCAN single point with band energies, 8 runs (9 atoms, 256 k-points): from 8 s (bands at 115 k-points) to 33 s (bands at 1,650 k-points) on 16 vCPUs (AMD EPYC), summing to 2.3 min.", "BoltzTraP2, band interpolation and Boltzmann transport, 5 runs (9 atoms, 8 bands): from 9 s (50 irreducible k-points) to 33 s (1,650 irreducible k-points) on 4 vCPUs (AMD EPYC), summing to 82 s.", "Together these used 44 vCPU-minutes."]}}